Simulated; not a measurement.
{"material": "amorphous Hf₉₄Zr₆ oxynitride with 45% N", "family": "amorphous high-κ oxides", "design": {"base": "Hf", "second": "Zr", "second_percent": 6, "third": null, "third_percent": 0, "fourth": null, "fourth_percent": 0, "nitrogen": 45}, "nominal_atomic_percent": {"Hf": 35.71, "N": 27.91, "O": 34.11, "Zr": 2.28}, "method": "One cell of this glass, which learned potentials quenched from the melt and DFT then relaxed. One cell's values scatter about the glass's. Springs kept the hot anions from pairing. So fast a quench leaves more disorder than a real glass has, and the composition may really crystallise or unmix. VASP then calculated the cells in r²SCAN+rVV10 at one k-point, without spin. A cell counts as relaxed if no force is over 0.15 eV/Å. A learned potential proposes how the ions follow a strain or a field, and directions in which it slides are pinned. That can leave one cell's modulus a fifth too high. The moduli are Voigt's averages, an upper bound. Neighbours are counted within 1.32 times the cation's usual distance to its three nearest anions, and their means are over the cations. The mean bond length averages each kind of bond's median. The formation energy is from the elements' crystals and molecules, whose runs had their own cutoff and k-meshes, with no correction. The electrons' responses are plain r²SCAN's. The spectrum is of independent electrons on a finer mesh, with the empty bands raised by HSE06's shift. Tauc's line is fitted where α is 30,000 to 200,000 per cm, and no gap is given where it ends well below the cells' lowest transitions. The index is at 633 nm, from ε∞ in a finite field, with that spectrum's dispersion.", "check_against_measurements": {"summary": "Against measurements on dense films and bulk glasses of oxides and oxynitrides, this method's mean error, and its root-mean-square error in a change, were: density 1% low and 5% (45 cases); Young's modulus 18% low and 21% (29 cases); index 1% high and 3% (34 cases); dielectric constant κ 3% low and 37% (76 cases); Tauc gap 13% low and 23% (31 cases, and 1 with no value). Over amorphous materials of all sorts, they were 1% high and 2% for 50 bond lengths, and 1% high and 13% for 53 coordination numbers. No formation energy or thermal conductivity was compared.", "properties": {"density": {"bar": "met", "least_change_taken_as_resolved": "12%"}, "Young's modulus": {"bar": "missed, with an error in a change of 21% (23% among films), against a bar of 11% and 64% for predicting no change", "least_change_taken_as_resolved": "26%"}, "refractive index": {"bar": "missed, with an error in a change of 4.1% among films, against a bar of 3.5% and 19% for predicting no change", "least_change_taken_as_resolved": "7%"}, "dielectric constant κ": {"bar": "missed, with an error in a change of 37% (45% among films), against a bar of 15% and 90% for predicting no change", "least_change_taken_as_resolved": "57%"}, "Tauc gap": {"bar": "missed, with an error in a change of 23%, against a bar of 9% and 39% for predicting no change", "least_change_taken_as_resolved": "26%"}, "mean bond length": {"bar": "missed, with an error in a change of 2.7% among films, against a bar of 2% and 22% for predicting no change", "least_change_taken_as_resolved": "4%"}, "mean coordination number": {"bar": "missed, with an error in a change of 13% (15% among films), against a bar of 10% and 69% for predicting no change", "least_change_taken_as_resolved": "17%"}}}, "atoms_in_the_cell": {"Hf": 36, "N": 28, "O": 34, "Zr": 2}, "density_g_per_cm3": 9.788, "youngs_modulus_gpa": 149.353, "mean_coordination": 5.868, "mean_bond_length_angstrom": 2.12, "formation_energy_ev_per_atom": -2.782, "bulk_modulus_gpa": 141.818, "shear_modulus_gpa": 56.382, "failures": [], "structure_from_the_learned_potential": {"cubic_cell_side_angstrom": 10.885, "positions_angstrom": {"Hf": [[6.328, 7.256, 8.108], [8.462, 1.062, 4.212], [2.908, 3.404, 5.651], [3.492, 10.801, 6.431], [9.296, 10.255, 1.022], [8.812, 9.51, 7.267], [9.316, 7.314, 10.413], [10.172, 3.85, 4.749], [3.166, 10.745, 0.852], [7.975, 4.472, 9.34], [9.869, 8.92, 4.008], [5.356, 8.752, 2.295], [0.871, 5.457, 8.214], [2.094, 2.775, 8.959], [3.979, 6.99, 5.645], [3.222, 8.06, 9.038], [1.193, 10.742, 9.375], [2.453, 9.325, 3.89], [8.488, 5.848, 3.0], [0.957, 8.691, 6.723], [7.922, 2.707, 1.254], [4.851, 2.281, 10.679], [9.364, 1.498, 9.323], [0.834, 1.968, 2.784], [9.035, 6.223, 6.63], [6.604, 10.23, 10.015], [1.491, 7.895, 1.011], [10.645, 4.467, 0.7], [4.467, 4.725, 8.296], [6.582, 1.63, 7.452], [0.529, 1.116, 6.431], [5.166, 1.351, 3.463], [6.009, 9.426, 5.279], [6.6, 4.273, 5.793], [2.676, 4.859, 0.491], [6.269, 5.372, 0.77]], "N": [[1.367, 3.477, 1.61], [2.864, 5.257, 4.697], [2.08, 7.739, 5.224], [2.169, 9.334, 10.545], [2.712, 1.138, 10.142], [9.632, 10.706, 2.966], [0.729, 8.321, 2.999], [4.557, 3.056, 4.355], [4.382, 6.709, 7.727], [2.54, 4.348, 7.516], [7.29, 5.426, 7.45], [10.669, 10.245, 7.691], [0.312, 1.838, 8.406], [9.989, 8.017, 5.969], [1.198, 2.673, 4.706], [9.362, 3.146, 10.674], [1.45, 7.356, 8.241], [3.775, 3.766, 9.94], [5.566, 5.749, 4.915], [10.433, 5.243, 3.123], [6.607, 3.384, 10.766], [7.888, 0.076, 8.438], [4.631, 8.27, 4.116], [1.124, 4.338, 9.941], [8.454, 5.046, 4.978], [1.519, 10.412, 5.471], [5.341, 3.288, 7.236], [8.449, 5.765, 0.539]], "O": [[6.012, 6.954, 1.916], [0.235, 6.425, 0.269], [10.525, 0.372, 10.67], [2.52, 9.846, 7.981], [2.597, 1.674, 6.982], [10.756, 5.057, 6.376], [1.883, 0.284, 2.369], [5.557, 0.293, 6.322], [4.5, 4.539, 1.42], [9.745, 1.882, 5.594], [8.265, 10.249, 5.38], [7.078, 1.707, 2.848], [9.671, 5.695, 8.762], [5.548, 1.031, 9.282], [2.351, 6.231, 2.119], [8.425, 7.944, 8.618], [10.459, 8.725, 0.447], [5.467, 8.764, 9.221], [3.299, 8.914, 1.974], [7.194, 2.216, 5.516], [7.103, 8.168, 6.438], [8.163, 2.8, 8.225], [7.16, 4.375, 2.41], [9.65, 2.572, 3.018], [7.928, 0.787, 0.307], [4.376, 1.558, 1.656], [8.489, 7.82, 3.226], [5.192, 10.156, 0.682], [3.048, 6.743, 10.575], [4.402, 8.977, 6.508], [7.903, 8.953, 0.208], [6.179, 5.804, 9.683], [3.884, 0.04, 4.373], [6.317, 10.229, 3.406]], "Zr": [[4.47, 4.896, 3.481], [1.284, 6.331, 3.815]]}}, "structure_relaxed_by_dft": {"cubic_cell_side_angstrom": 10.857, "positions_angstrom": {"Hf": [[6.334, 7.242, 8.122], [8.454, 1.026, 4.149], [2.939, 3.426, 5.583], [3.463, 10.804, 6.49], [9.323, 10.197, 0.986], [8.781, 9.475, 7.236], [9.319, 7.279, 10.382], [10.128, 3.845, 4.737], [3.238, 10.754, 0.921], [7.965, 4.432, 9.276], [9.82, 8.9, 4.003], [5.345, 8.664, 2.33], [0.871, 5.45, 8.153], [2.119, 2.76, 8.894], [3.855, 6.964, 5.734], [3.268, 8.102, 9.018], [1.209, 10.725, 9.413], [2.473, 9.322, 3.912], [8.456, 5.824, 2.946], [0.937, 8.684, 6.73], [7.948, 2.645, 1.225], [4.8, 2.369, 10.751], [9.336, 1.458, 9.244], [0.836, 1.961, 2.765], [8.928, 6.189, 6.589], [6.595, 10.224, 10.026], [1.552, 7.903, 0.994], [10.625, 4.435, 0.677], [4.498, 4.703, 8.211], [6.505, 1.588, 7.504], [0.508, 1.167, 6.384], [5.269, 1.459, 3.587], [5.91, 9.386, 5.291], [6.478, 4.202, 5.627], [2.666, 4.89, 0.446], [6.269, 5.289, 0.777]], "N": [[1.379, 3.491, 1.609], [2.772, 5.269, 4.674], [1.986, 7.736, 5.205], [2.229, 9.368, 10.553], [2.741, 1.191, 10.163], [9.679, 10.677, 2.924], [0.742, 8.318, 2.963], [4.562, 3.227, 4.238], [4.391, 6.711, 7.78], [2.567, 4.401, 7.445], [7.19, 5.351, 7.404], [10.612, 10.251, 7.73], [0.328, 1.873, 8.348], [9.946, 7.978, 5.971], [1.169, 2.65, 4.706], [9.345, 3.14, 10.572], [1.496, 7.344, 8.203], [3.787, 3.826, 9.867], [5.448, 5.772, 4.984], [10.385, 5.218, 3.117], [6.625, 3.38, 10.706], [7.843, 0.057, 8.412], [4.52, 8.243, 4.137], [1.144, 4.349, 9.884], [8.377, 4.985, 4.938], [1.549, 10.417, 5.498], [5.263, 3.208, 7.116], [8.469, 5.763, 0.631]], "O": [[5.814, 6.741, 2.089], [0.293, 6.391, 0.334], [10.523, 0.436, 10.664], [2.495, 9.854, 8.016], [2.578, 1.724, 6.951], [10.662, 5.025, 6.36], [1.941, 0.29, 2.443], [5.539, 0.144, 6.527], [4.485, 4.383, 1.376], [9.631, 1.917, 5.578], [8.345, 10.192, 5.324], [7.103, 1.567, 2.71], [9.623, 5.691, 8.754], [5.562, 1.093, 9.346], [2.48, 6.22, 2.15], [8.406, 7.905, 8.576], [10.514, 8.723, 0.315], [5.441, 8.78, 9.19], [3.314, 8.916, 1.99], [6.901, 1.999, 5.258], [7.051, 8.137, 6.412], [8.118, 2.764, 8.136], [7.171, 4.282, 2.394], [9.631, 2.556, 2.955], [7.962, 0.752, 0.25], [4.437, 1.534, 1.728], [8.469, 7.809, 3.153], [5.231, 10.084, 0.735], [3.061, 6.798, 10.579], [4.249, 8.918, 6.499], [7.92, 8.891, 0.185], [6.305, 5.874, 9.715], [4.01, 0.099, 4.461], [6.353, 10.072, 3.433]], "Zr": [[4.358, 5.124, 3.377], [1.238, 6.336, 3.759]]}}, "run_times": ["melt and quench on the learned potential PET-MAD-S 1.6 (with VASP's single points, to correct its pressure), 6 runs (100 atoms): 7,684 to 10,825 s each on 4 vCPUs (AMD EPYC).", "r²SCAN+rVV10 relaxation in VASP, 6 runs (100 atoms): 591 to 1,983 s each on 16 vCPUs (AMD EPYC, Intel Xeon).", "r²SCAN response to a field in VASP, 4 runs (100 atoms): 1,349 to 2,918 s each on 16 vCPUs (AMD EPYC, Intel Xeon).", "r²SCAN+rVV10 force constants in VASP, 4 runs (100 atoms): 606 to 1,204 s each on 16 vCPUs (Intel Xeon).", "r²SCAN+rVV10 elastic constants in VASP, 5 runs (100 atoms): 1,030 to 1,900 s each on 16 vCPUs (AMD EPYC, Intel Xeon).", "HSE06 levels in VASP, 4 runs (100 atoms): 208 to 482 s each on 16 vCPUs (AMD EPYC, Intel Xeon).", "r²SCAN optical spectrum in VASP, 4 runs (100 atoms): 585 to 1,104 s each on 16 vCPUs (AMD EPYC, Intel Xeon).", "r²SCAN+rVV10 elastic constants in VASP, with no result: 998 s on 16 vCPUs (Intel Xeon)."]}